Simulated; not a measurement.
{"formula": "PbVO3Cl", "space_group": "Pnma", "property": "band gap under pressure", "method": {"name": "r²SCAN+rVV10, from cells of slightly less and more volume with the shape and atoms relaxed, at 0 K", "program": "dft", "known_error": "In our tests of r²SCAN on nine mostly stiff crystals without moments, the gap's dE/d ln V was on average 1.0 eV from the measured one and its dE/dP 7 meV per GPa, though a soft crystal's error per GPa can be many times that."}, "notes": ["Its molecules, chains or layers are only weakly bound to one another, so the modulus, and any slope per GPa, is rough.", "The slopes leave out spin–orbit coupling, which can change them.", "The remaining notes are on the crystal's structure and ground state.", "In our tests on thirteen oxides of pentavalent V, the gap in r²SCAN was from 13% narrower than the measured one to 30% wider, and more often wider."], "caution": "Some of these results are doubtful; see the notes after them.", "structure": {"cell": {"a": 10.026, "b": 5.247, "c": 7.093}, "sites": [["Pb", "4c", 0.1743, 0.25, 0.1051], ["V", "4c", 0.0287, 0.25, 0.5684], ["O", "4c", 0.1405, 0.25, 0.7313], ["O", "8d", 0.0894, 0.0061, 0.3875], ["Cl", "4c", 0.3951, 0.25, 0.4461]], "relaxed_in": "r²SCAN+rVV10", "starting_structure": "a calculated one from the Materials Project"}, "values": {"gap_slope_with_pressure_meV_per_GPa": null, "gap_slope_with_log_volume_eV": null, "least_direct_gap_slope_with_log_volume_eV": null, "hydrostatic_bulk_modulus_GPa": 47.4}, "ground_state": {"method": "r²SCAN+rVV10", "program": "dft", "energy_above_hull_meV_per_atom": 0, "band_gap_eV": 2.29, "band_gap_with_spin_orbit_eV": 2.26, "magnetic_order": "none"}, "notes_on_the_results": {"notes": ["With 2% less and more volume (steps of 0.02 in ln V), and the shape and atoms relaxed, the pressure changes by +1.05 and −0.85 GPa, which is a bulk modulus of 47.4 GPa. Each 1% of volume changes a by 0.44%, b by 0.18% and c by 0.38%.", "The r²SCAN+rVV10 gap changes by −80 meV when squeezed and by +67 meV when stretched. Those make no single slope. The squeezed side alone gives a dE/d ln V of 3.98 eV and the stretched side 3.34, and neither counts as a result.", "The least direct gap changes by −83 meV when squeezed and by +69 meV when stretched. Those make no single slope. The squeezed side alone gives a dE/d ln V of 4.17 eV and the stretched side 3.43, and neither counts as a result."]}, "run_times": {"this_property": ["r²SCAN+rVV10 relaxation in a fixed cell, 8 runs (24 atoms, 108 k-points): from 13 s (1 step) to 53 s (3 steps) on 16 vCPUs, summing to 3.8 min.", "r²SCAN+rVV10 single point with band energies, 3 runs (24 atoms, 36 k-points, bands at 30 k-points): 10 to 11 s each on 16 vCPUs (AMD EPYC), summing to 32 s.", "Together these used 69 vCPU-minutes."]}}